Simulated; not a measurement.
{"material": "amorphous AlTaO₄ on monolayer MoS₂", "family": "amorphous insulators on monolayer channels", "design": {"channel": "MoS2", "host": "Ta", "guest": "Al", "share": 0.5, "nitrogen": 0}, "what": "one cell of amorphous AlTaO₄", "formula": "Al18Ta18O72", "method": "Quenched from the melt with the learned potential PET-MAD, which also gave the vibrations, and relaxed with its cell in r²SCAN (our DFT code). The gap with vibrations is from one snapshot, so its difference from the gap at rest is noisy. A gap is at Γ. It passes over one filled level for every 20 anions, and up to as many empty ones that are spread over fewer than ten atoms. The optical permittivity is from r²SCAN in VASP.", "check_against_measurements": {"summary": "This method failed its check, against 20 barriers for holes by photoemission on MoS₂ and WS₂ of one or more layers. A change of insulator was 1.31 eV off (root mean square), where 0.5 was allowed and predicting no change gives 1.28. The values were 1.0 eV off, and the worst, one each of TiO₂ and ZnO, 2.5 eV. Three changes of channel on silica were 0.95 eV off, against 0.57. Six conduction edges by internal photoemission were from 0.4 eV too low to 1.4 eV too high. These figures are from before hydrogen was tethered to the anions in the melt. The channel's gap, which the barrier for electrons subtracts, is unchecked, as are the density, the permittivity and the bonds.", "properties": {}}, "caveats": ["By our own rule, a cell is partly crystallised if its cations' strongest Bragg peak is over half a perfect crystal's. Glassy ones have 0.15 to 0.4 of it, and some lie between.", "The hybrid's gaps of these glasses can miss those of real films by about 2 eV either way. Silica's is 9.9 eV against a measured 8.9 (Afanas'ev and Stesmans, 2000)."], "quench_ps": 13.8, "partly_crystallised": false, "density_g_cm3": 5.211, "optical_permittivity_zz": 3.258, "gap_ev": {"r2scan": 4.03, "hse06": 5.15, "dielectric_dependent_pbe0": 6.466, "dielectric_dependent_pbe0_with_vibrations": 6.315}, "cations": {"Al": {"anions_around": 4.5, "median_bond_angstrom": 1.792}, "Ta": {"anions_around": 5.5, "median_bond_angstrom": 1.933}}, "largest_force_left_ev_angstrom": 0.057, "structure_from_learned_potential": {"lattice_angstrom": [[11.606, 0.0, 0.0], [0.0, 11.606, 0.0], [0.0, 0.0, 11.606]], "sites_fractional": [["Ta", 0.4204, 0.5085, 0.3074], ["O", 0.8433, 0.5702, 0.2818], ["O", 0.5708, 0.4711, 0.9513], ["Ta", 0.4348, 0.3722, 0.8942], ["Al", 0.7857, 0.7108, 0.304], ["Ta", 0.9389, 0.5222, 0.1651], ["O", 0.0425, 0.1613, 0.1892], ["Ta", 0.2141, 0.5111, 0.0556], ["Al", 0.6873, 0.0279, 0.2081], ["O", 0.304, 0.7535, 0.6035], ["Al", 0.3653, 0.8952, 0.5204], ["O", 0.9687, 0.1211, 0.4696], ["O", 0.3388, 0.2648, 0.8241], ["Al", 0.2295, 0.982, 0.3424], ["Al", 0.1493, 0.3668, 0.6054], ["Al", 0.5092, 0.0414, 0.349], ["Ta", 0.9386, 0.6291, 0.9359], ["O", 0.0962, 0.518, 0.2241], ["Al", 0.3028, 0.2205, 0.0731], ["O", 0.9843, 0.0785, 0.7565], ["O", 0.0161, 0.2255, 0.9512], ["O", 0.2425, 0.2456, 0.5975], ["O", 0.3702, 0.1936, 0.2082], ["Ta", 0.0763, 0.0884, 0.9007], ["O", 0.5082, 0.3922, 0.2467], ["O", 0.9035, 0.7997, 0.3369], ["Al", 0.3235, 0.2312, 0.3474], ["O", 0.3343, 0.0075, 0.6192], ["O", 0.018, 0.3006, 0.6436], ["O", 0.8151, 0.647, 0.8303], ["O", 0.8254, 0.0216, 0.2664], ["O", 0.6687, 0.0865, 0.8044], ["O", 0.5975, 0.924, 0.2826], ["O", 0.4441, 0.1854, 0.4232], ["Ta", 0.5688, 0.0578, 0.9389], ["O", 0.0281, 0.9823, 0.012], ["O", 0.5668, 0.7042, 0.7751], ["O", 0.5273, 0.3879, 0.748], ["O", 0.8178, 0.5074, 0.0248], ["Al", 0.3309, 0.9758, 0.0741], ["O", 0.5811, 0.0308, 0.4902], ["O", 0.4894, 0.1648, 0.6797], ["O", 0.1414, 0.4706, 0.4925], ["O", 0.9319, 0.3642, 0.1468], ["Ta", 0.2132, 0.7772, 0.8826], ["O", 0.4252, 0.3124, 0.0468], ["O", 0.7892, 0.9652, 0.4921], ["O", 0.2163, 0.6693, 0.0078], ["O", 0.0558, 0.314, 0.3597], ["Al", 0.0609, 0.1681, 0.3452], ["O", 0.5206, 0.9163, 0.8851], ["O", 0.9946, 0.8997, 0.5404], ["Al", 0.0429, 0.2777, 0.0932], ["O", 0.7264, 0.8054, 0.6498], ["O", 0.2543, 0.9011, 0.9641], ["Ta", 0.3177, 0.1474, 0.6979], ["O", 0.1025, 0.6715, 0.5784], ["O", 0.9326, 0.6824, 0.0846], ["O", 0.0524, 0.7143, 0.8661], ["O", 0.4274, 0.5748, 0.6321], ["O", 0.6598, 0.2961, 0.0979], ["O", 0.7481, 0.3335, 0.8398], ["Al", 0.5033, 0.7674, 0.8973], ["O", 0.5561, 0.2326, 0.8955], ["O", 0.5866, 0.1376, 0.2491], ["O", 0.3135, 0.5875, 0.4204], ["O", 0.2125, 0.8862, 0.4647], ["O", 0.4202, 0.089, 0.0123], ["Ta", 0.6455, 0.2383, 0.7478], ["Ta", 0.9129, 0.9497, 0.3835], ["Ta", 0.2503, 0.5869, 0.5675], ["Ta", 0.7047, 0.3967, 0.9853], ["O", 0.4889, 0.6566, 0.2695], ["O", 0.7884, 0.1972, 0.6534], ["Al", 0.522, 0.2601, 0.1739], ["Ta", 0.5474, 0.7773, 0.178], ["O", 0.6813, 0.5584, 0.6331], ["Al", 0.1446, 0.4286, 0.3462], ["O", 0.4986, 0.8276, 0.5717], ["Al", 0.097, 0.0267, 0.1443], ["O", 0.1881, 0.3363, 0.0826], ["O", 0.3829, 0.9596, 0.3789], ["O", 0.7081, 0.7543, 0.1839], ["Al", 0.7094, 0.6778, 0.7282], ["O", 0.5181, 0.4811, 0.4469], ["O", 0.6154, 0.3019, 0.5754], ["Al", 0.5398, 0.1709, 0.5344], ["O", 0.314, 0.4784, 0.9304], ["O", 0.2301, 0.9649, 0.1898], ["O", 0.539, 0.7134, 0.0289], ["O", 0.2102, 0.1334, 0.3731], ["O", 0.3643, 0.7406, 0.8223], ["O", 0.2078, 0.0892, 0.801], ["O", 0.6698, 0.0258, 0.0564], ["Ta", 0.6632, 0.8668, 0.5186], ["O", 0.2278, 0.4736, 0.6824], ["O", 0.4373, 0.8866, 0.1297], ["O", 0.6922, 0.7448, 0.4217], ["Ta", 0.9393, 0.1649, 0.6262], ["Ta", 0.1238, 0.8292, 0.5921], ["Al", 0.4428, 0.7227, 0.6782], ["O", 0.2921, 0.3801, 0.3406], ["O", 0.2013, 0.1119, 0.033], ["O", 0.3211, 0.5308, 0.1708], ["O", 0.0611, 0.9909, 0.3096], ["O", 0.1535, 0.8632, 0.7476], ["O", 0.0448, 0.5096, 0.9941], ["Ta", 0.5575, 0.4677, 0.5995]]}, "structure_after_r2scan": {"lattice_angstrom": [[11.575, 0.125, -0.184], [0.125, 11.61, 0.199], [-0.184, 0.199, 11.613]], "sites_fractional": [["Ta", 0.4166, 0.5059, 0.3084], ["O", 0.8452, 0.5681, 0.2842], ["O", 0.5748, 0.4664, 0.9505], ["Ta", 0.4374, 0.3704, 0.8933], ["Al", 0.79, 0.7098, 0.31], ["Ta", 0.9318, 0.525, 0.1627], ["O", 0.0409, 0.1661, 0.1825], ["Ta", 0.214, 0.5067, 0.0488], ["Al", 0.6815, 0.0216, 0.2174], ["O", 0.3022, 0.7496, 0.6043], ["Al", 0.3655, 0.8994, 0.5215], ["O", 0.9643, 0.1244, 0.4637], ["O", 0.3416, 0.267, 0.8206], ["Al", 0.2277, 0.9862, 0.3419], ["Al", 0.1469, 0.3668, 0.6016], ["Al", 0.5078, 0.0473, 0.357], ["Ta", 0.9432, 0.6382, 0.9326], ["O", 0.0947, 0.5142, 0.2124], ["Al", 0.3059, 0.2176, 0.0699], ["O", 0.9933, 0.0758, 0.7498], ["O", 0.0196, 0.2269, 0.9403], ["O", 0.2421, 0.2452, 0.5952], ["O", 0.3689, 0.1928, 0.2099], ["Ta", 0.0798, 0.0882, 0.8989], ["O", 0.5057, 0.3896, 0.2518], ["O", 0.9076, 0.7987, 0.339], ["Al", 0.3212, 0.2311, 0.3454], ["O", 0.3358, 0.0077, 0.6212], ["O", 0.0164, 0.301, 0.6374], ["O", 0.8214, 0.6464, 0.8217], ["O", 0.8252, 0.0235, 0.2623], ["O", 0.6747, 0.083, 0.8178], ["O", 0.5988, 0.9224, 0.3057], ["O", 0.4442, 0.1888, 0.4267], ["Ta", 0.5654, 0.0536, 0.9432], ["O", 0.0279, 0.9853, 0.0124], ["O", 0.5692, 0.7037, 0.7767], ["O", 0.5319, 0.3849, 0.7512], ["O", 0.8091, 0.5249, 0.0269], ["Al", 0.3267, 0.9789, 0.0776], ["O", 0.5812, 0.0328, 0.4995], ["O", 0.4919, 0.1622, 0.6865], ["O", 0.1385, 0.4721, 0.4864], ["O", 0.9245, 0.3671, 0.1252], ["Ta", 0.2167, 0.781, 0.8829], ["O", 0.4275, 0.31, 0.0475], ["O", 0.7874, 0.9589, 0.4827], ["O", 0.2157, 0.6661, 0.0032], ["O", 0.0488, 0.3185, 0.3509], ["Al", 0.0548, 0.1723, 0.34], ["O", 0.5168, 0.9161, 0.8842], ["O", 0.997, 0.9048, 0.5401], ["Al", 0.04, 0.2814, 0.0814], ["O", 0.7234, 0.8068, 0.6453], ["O", 0.2579, 0.9004, 0.9663], ["Ta", 0.3203, 0.1459, 0.6997], ["O", 0.1024, 0.6727, 0.5756], ["O", 0.9392, 0.6806, 0.0867], ["O", 0.0487, 0.7357, 0.8697], ["O", 0.4273, 0.5717, 0.6339], ["O", 0.6626, 0.3001, 0.1084], ["O", 0.7513, 0.3269, 0.8539], ["Al", 0.5053, 0.7666, 0.8958], ["O", 0.5564, 0.2277, 0.901], ["O", 0.5848, 0.1354, 0.2528], ["O", 0.3103, 0.588, 0.4169], ["O", 0.2133, 0.8897, 0.4643], ["O", 0.4171, 0.0895, 0.0129], ["Ta", 0.6514, 0.2351, 0.7581], ["Ta", 0.9139, 0.9489, 0.3822], ["Ta", 0.2493, 0.5852, 0.5639], ["Ta", 0.7127, 0.3977, 0.9946], ["O", 0.4886, 0.6516, 0.2688], ["O", 0.791, 0.1955, 0.6606], ["Al", 0.5242, 0.2625, 0.1767], ["Ta", 0.547, 0.7742, 0.1803], ["O", 0.6812, 0.5581, 0.6344], ["Al", 0.1408, 0.4291, 0.342], ["O", 0.4967, 0.8216, 0.5665], ["Al", 0.0931, 0.0282, 0.1461], ["O", 0.1873, 0.3337, 0.0746], ["O", 0.3816, 0.9679, 0.3818], ["O", 0.7087, 0.7619, 0.1894], ["Al", 0.7092, 0.6779, 0.7232], ["O", 0.5129, 0.477, 0.4508], ["O", 0.6158, 0.2999, 0.5828], ["Al", 0.5401, 0.1716, 0.5421], ["O", 0.3136, 0.4764, 0.9267], ["O", 0.228, 0.9615, 0.1923], ["O", 0.5353, 0.7141, 0.0331], ["O", 0.2065, 0.1369, 0.3701], ["O", 0.3661, 0.7392, 0.8225], ["O", 0.2151, 0.0897, 0.8056], ["O", 0.6613, 0.0138, 0.0667], ["Ta", 0.6597, 0.8643, 0.5077], ["O", 0.2271, 0.4694, 0.6786], ["O", 0.44, 0.8922, 0.1388], ["O", 0.697, 0.7352, 0.4246], ["Ta", 0.9397, 0.166, 0.621], ["Ta", 0.1281, 0.8292, 0.5909], ["Al", 0.4427, 0.7187, 0.6777], ["O", 0.2886, 0.3799, 0.3399], ["O", 0.2039, 0.1089, 0.0344], ["O", 0.3203, 0.5272, 0.1661], ["O", 0.0597, 0.9943, 0.3076], ["O", 0.1607, 0.8669, 0.7436], ["O", 0.0442, 0.511, 0.9761], ["Ta", 0.5595, 0.4661, 0.6028]]}, "run_times": ["r²SCAN and HSE06 on the channel in our DFT code, 2 runs (3 to 12 atoms): 8 to 30 s each on 16 vCPUs (AMD EPYC, Intel Xeon).", "melt, quench and vibrations of the glass with PET-MAD, 6 runs (108 atoms): 1,697 to 1,790 s each on 4 vCPUs (AMD EPYC).", "r²SCAN relaxation of the glass in our DFT code, 6 runs (108 atoms): 125 to 575 s each on 16 vCPUs (AMD EPYC).", "levels of the glass in our DFT code, once with HSE06 and twice with dielectric-dependent PBE0, 6 runs (108 atoms): 189 to 618 s each on 16 vCPUs (AMD EPYC, Intel Xeon).", "melt and quench of the film with PET-MAD, 16 runs (132 atoms): 754 to 1,590 s each on 4 vCPUs (Intel Xeon).", "relaxation of the sheet on the film with PET-MAD and D3, 16 runs (168 atoms): 228 to 507 s each on 4 vCPUs (AMD EPYC, Intel Xeon).", "r²SCAN+rVV10 relaxation of the stack in our DFT code, 16 runs (168 atoms): 55 to 116 s each on 16 vCPUs (AMD EPYC, Intel Xeon)."]}